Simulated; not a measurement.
{"formula": "Pu4Sb2AsN2", "space_group": "C2/m", "property": "Bader charges", "method": {"name": "r²SCAN, with Bader's analysis of the density", "program": "our DFT code", "known_error": "In our tests on over 100 crystals, our DFT code's and VASP's mean charges of an element differed by 0.01 e in the median, and by about 0.3 e at most, in perchlorates, where our DFT code's match a calculation with all the electrons."}, "notes": ["Sites are numbered by element in the order of the structure's list, and are given only where an element's atoms differ by 0.05 e or more.", "A Bader charge is not an oxidation state: in a salt it's usually smaller, and in an alloy it also counts how the atoms share the space.", "Our own script averages the atoms' charges, and gives any maximum of the density on a bond between two like atoms of a non-metal or metalloid to those atoms.", "Electrons between the atoms, as in an electride, count as an atom's unless the density has a maximum there.", "The values leave out spin–orbit coupling.", "The remaining notes are on the crystal's structure and ground state.", "A partly filled 5f shell has several states in r²SCAN, and a calculation can end in one that is up to 0.1 eV per atom above the lowest, with another gap and another ranking of the magnetic orders. In our tests, r²SCAN's volumes for metals with moments on plutonium ran from 6% too small to 10% too large.", "The ground state's moments on plutonium are the spins alone, without the orbital moments that spin–orbit coupling brings. The real moments on plutonium, and their order, may be quite different, and in many such metals they vanish.", "DFT can miss strong correlation in the 5f bands of plutonium, so the real states at the Fermi level may be quite different.", "r²SCAN can give a metal moments that are too large, or that the real one lacks, and can choose the wrong order."], "caution": "The crystal's structure or ground state is in some doubt; see the notes after the results.", "structure": {"cell": {"a": 15.55, "b": 3.993, "c": 7.253, "beta": 112.29}, "sites": [["Pu", "4i", 0.214, 0, 0.16], ["Pu", "4i", 0.4626, 0, 0.2463], ["Sb", "4i", 0.1323, 0, 0.5239], ["As", "2a", 0, 0, 0], ["N", "4i", 0.3213, 0, 0.0191]], "relaxed_in": "r²SCAN", "starting_structure": "a calculated one from the Alexandria database"}, "values": {"mean_charges_e": {"Pu": 1.63, "Sb": -1.1, "As": -1.27, "N": -1.53}, "charges_of_unlike_sites_e": {"Pu1": 1.79, "Pu2": 1.47}, "mean_basin_volumes_Å3": {"Pu": 20.7, "Sb": 36.0, "As": 26.8, "N": 13.4}}, "ground_state": {"method": "r²SCAN", "program": "our DFT code", "energy_above_hull_meV_per_atom": 12, "magnetic_order": "antiferromagnetic"}, "notes_on_the_results": {"notes": ["The remaining notes are on the crystal's structure and ground state.", "Spin–orbit coupling takes the ground state's density of states at the Fermi level from 0.63 to 0.82 per eV per atom. So large a change may come from a sharp peak, and is then unreliable."]}, "run_times": {"this_property": ["Our DFT code, r²SCAN single point with Bader charges (18 atoms, 240 k-points, spin-polarised): 94 s on 16 vCPUs (AMD EPYC)."]}}